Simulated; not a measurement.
{"formula": "Cs3Nd2BiSe6", "space_group": "C2/m", "property": "refractive index and optical absorption", "method": {"name": "r²SCAN+rVV10 by independent particles, moved to HSE06's gap, without excitons, local fields, phonons or spin–orbit coupling", "program": "Our DFT code (and our DFT code for the ground state's spin–orbit coupling)", "known_error": "We have no test with 4f electrons held in the core, and in our tests on 54 other crystals with direct gaps over 1.2 eV, it missed the refractive index measured below the gap by 3% on average."}, "notes": ["If p, d or f levels of Bi form a band edge, spin–orbit coupling mixes them, which can brighten a weak or forbidden transition, though not one that parity forbids, and can shrink the spread between polarisations. The 4f electrons of Nd are held in the core, so every transition from or to them is missing, and the real crystal can absorb light below these onsets.", "The onsets share the error of HSE06's gap. In our tests on 56 compounds of Tl, Pb or Bi, HSE06 without spin–orbit coupling missed the measured gap by 0.5 eV on average, and was usually too wide.", "Coordinates of k are in the reciprocal axes of the conventional cell.", "The remaining notes are on the crystal's structure and ground state.", "Nd is calculated as trivalent, with its 4f electrons held in the core, so their moment and levels are left out. Its PAW file is pslibrary's, regenerated with an added f projector that was set by agreement with VASP.", "Without spin–orbit coupling, the gap in r²SCAN+rVV10 of a compound of Pb, Bi or Po can be far wider than the real one, as it is in PbTe and Bi₂Te₃.", "With spin–orbit coupling a gap in r²SCAN+rVV10 is usually too narrow, so it needn't be nearer the real one than the gap without."], "values": {"refractive_index_at_long_wavelengths": 2.46, "electronic_permittivity": 6.04, "refractive_index_at_589_nm": 2.66, "refractive_index_at_589_nm_by_polarisation": {"perpendicular to the ab plane": 2.53, "along b": 2.73, "along a": 2.73}, "birefringence_at_long_wavelengths": 0.134, "birefringence_at_589_nm": 0.197, "abbe_number": 8.8, "onset_of_direct_absorption_at_1_per_μm_eV": 3.24, "onset_above_band_gap_eV": 0.31, "onset_of_direct_absorption_at_10_per_μm_eV": 3.42, "direct_absorption_at_589_nm_per_μm": 0, "efficiency_of_an_ideal_solar_cell_0.5_μm_thick_by_direct_absorption_percent": 2.3}, "structure": {"cell": {"a": 7.518, "b": 13.025, "c": 8.695, "beta": 106.76}, "sites": [["Cs", "2a", 0, 0, 0], ["Cs", "4g", 0, 0.3337, 0], ["Nd", "4h", 0, 0.1668, 0.5], ["Bi", "2d", 0, 0.5, 0.5], ["Se", "4i", 0.2313, 0, 0.6928], ["Se", "8j", 0.2306, 0.3337, 0.6928]], "relaxed_in": "r²SCAN+rVV10", "starting_structure": "a calculated one from the Alexandria database"}, "ground_state": {"method": "r²SCAN+rVV10", "program": "Our DFT code, and our DFT code for spin–orbit coupling", "energy_above_hull_meV_per_atom": 2, "magnetic_order_without_4f_moments": "none"}, "notes_on_the_results": {"notes": ["Every transition is moved up by 0.46 eV, which makes the least direct gap 3.22 eV, as in HSE06. The band gap in HSE06 is 2.93 eV, and without phonons nothing is absorbed between the two.", "The transition across r²SCAN+rVV10's least direct gap, at a point near k = (0.4, 0.37, −0.46), is weak: its Kane energy 2|p|²/m is 0.33 eV, as a mean over polarisations. The first transition at that point whose mean Kane energy is 1 eV or more lies 0.57 eV higher.", "Some polarisation reaches 1 per μm at 3.22 eV, and at 3.33 eV all of them do, a spread of 0.11 eV. The first polarisation lies at 5° from a and the last perpendicular to the ab plane, 87° apart.", "Up to 10 eV, the mean ε₂, smoothed by 0.1 eV, has peaks of 12 at 4.4 eV and 7.3 at 6.2 eV.", "The mean indices, the absorption, its onsets and the efficiency are from n and k averaged over the three principal polarisations, whose permittivities are the eigenvalues of the complex tensor. The electronic permittivity is the mean of those eigenvalues in the static limit, and so needn't be the mean index squared.", "Sunlight (AM1.5G) offers 2.3 mA/cm² above the band gap of 2.93 eV, of which a film 500 nm thick on a mirror, with no reflection at its front, absorbs 1.0 by direct transitions. With only the radiative loss of a perfect absorber with that gap, a film's efficiency would be 2.3%.", "Spin–orbit coupling, which is left out, narrows the least direct gap by an estimated 0.49 eV, and may move the onsets by as much. The Abbe number would be lower, with the edge so near to blue light. A solar cell's efficiency could be far from this one. That estimate is from r²SCAN's gaps with and without the coupling, in our DFT code.", "The remaining notes are on the crystal's structure and ground state.", "The earlier builds can't add it with PAW files that hold 4f electrons in the core. The two runs' gaps are 2.25 eV with the coupling and 2.50 eV without it, and the gap that is given adds that change to the ground state's own."]}, "run_times": {"this_property": ["Our DFT code, HSE06 single point with band energies (12 atoms, 3×3×3 k-mesh, bands at 7 k-points): 3.4 min on 16 vCPUs (Intel Xeon).", "Our DFT code, r²SCAN+rVV10 single point with independent-particle optics (12 atoms, 45 k-points, 160 bands, k·p interpolation between the k-points): 3.9 min on 4 vCPUs (Intel Xeon).", "Our DFT code, r²SCAN+rVV10 single point with independent-particle optics (12 atoms, 45 k-points, 1 k-point for the optics, 39 empty bands): 42 s on 4 vCPUs (Intel Xeon).", "Together these used 73 vCPU-minutes."]}}